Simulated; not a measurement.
{"formula": "MoNi2Pt5", "space_group": "Pbam", "property": "orbital make-up of the electronic states", "method": {"name": "r²SCAN, with Löwdin's projections of the states", "program": "our DFT code", "known_error": "In our tests on 61 crystals, our DFT code and VASP agreed within 0.05 eV on a centre and 1 point on a share nine times in ten, but another choice of orbitals often changes a share by 10 to 60% of itself, and typically moves a centre by 0.1 eV, or by 0.3 for an early metal's d and 0.7 for a metal's p."}, "notes": ["Our DFT code projects the states on free atoms' orbitals, made orthogonal by Löwdin's method, and our own script averages over energy, so counts and shares are approximate.", "A shell's centre is the mean energy of the middle 80% of its filled states, over all its element's atoms, and its marks are the means around their 10% and 90% points. Its count includes its share of the bonds, so a formally empty shell has one too.", "Energies are from the Fermi level, and states are counted down to −12 eV, or −17 for Mo 4d. A shell may have gaps between its marks, so its centre is a mean and needn't be a level. Weight in a distant band can pull a mark far out, and the centre too.", "Densities of states are of both spins, and are converged to about 5%, except beside narrow peaks and in dips. Those at the Fermi level are averaged over about 0.1 eV, so beside a steep edge they take in its tail.", "The rest of the states lies in shells that aren't named, such as most elements' outer s, or in no orbital, as between the atoms. Most metals' empty p shells aren't projected on, so their neighbours' counts and shares take in part of that weight.", "These states are calculated without spin–orbit coupling, which would split Pt 5d."], "caution": "The crystal's structure or ground state is in some doubt; see the notes after the results.", "values": {"filled_shells": {"Mo 4d": {"electrons_per_atom": 5.1, "centre_eV": -3.65, "lower_mark_eV": -6.4, "upper_mark_eV": -0.7}, "Ni 3d": {"electrons_per_atom": 8.8, "centre_eV": -1.83, "lower_mark_eV": -4.0, "upper_mark_eV": -0.5}, "Pt 5d": {"electrons_per_atom": 8.9, "centre_eV": -3.86, "lower_mark_eV": -6.3, "upper_mark_eV": -1.1}}, "states_at_the_fermi_level_per_eV_per_atom": 0.9, "mean_states_per_eV_per_atom_in_ranges_from_the_fermi_level": {"−1.5 to 0 eV": 1.29, "−0.3 to 0 eV": 0.87, "0 to 0.3 eV": 1.0, "0 to 1.5 eV": 0.82}, "shares_at_the_fermi_level_percent": {"Pt 5d": 44, "Ni 3d": 29, "Mo 4d": 20, "the rest": 7}, "states_at_the_fermi_level_per_eV_per_atom_of_its_element": {"Mo 4d": 1.45, "Ni 3d": 1.03, "Pt 5d": 0.64}}, "structure": {"cell": {"a": 5.432, "b": 10.91, "c": 3.834}, "sites": [["Mo", "2a", 0, 0, 0], ["Ni", "4h", 0.2483, 0.1215, 0.5], ["Pt", "2c", 0, 0.5, 0], ["Pt", "4g", 0.0089, 0.2426, 0], ["Pt", "4h", 0.2455, 0.8806, 0.5]], "relaxed_in": "r²SCAN", "starting_structure": "a calculated one from the Alexandria database"}, "ground_state": {"method": "r²SCAN", "program": "our DFT code", "energy_above_hull_meV_per_atom": 60, "magnetic_order": "antiferromagnetic"}, "notes_on_the_results": {"notes": ["Within 1.5 eV of the Fermi level the density of states, per eV and atom and averaged over about 0.1 eV, is highest (1.63) at −1.30 eV. Within 1.5 eV of the Fermi level it is lowest (0.54) at the upper end of that range.", "The remaining notes are on the crystal's structure and ground state.", "Only some starts reach its moments, and DFT often gives such a metal moments that the real one lacks, so this one's may not be real."]}, "run_times": {"this_property": ["Our DFT code, r²SCAN single point with density of states (32 atoms, 140 k-points, 648-point k-mesh for the density of states, spin-polarised): 6.5 min on 16 vCPUs (Intel Xeon)."]}}